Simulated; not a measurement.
{"formula": "BaSrYNbO6", "space_group": "P222", "property": "refractive index and optical absorption", "method": {"name": "r²SCAN by independent particles, moved to HSE06's gap, without excitons, local fields, phonons or spin–orbit coupling", "program": "dft", "known_error": "In our tests on 54 crystals with direct gaps over 1.2 eV, it missed the refractive index measured below the gap by 3% on average, while Abbe numbers were about a quarter too high, and absorption near the edge was often only half the measured."}, "notes": ["The onsets share the error of HSE06's gap. In our tests on 35 oxides of early transition metals to which it gave over 4 eV, HSE06's gap was always wider than the measured one, mostly an edge of absorption, by 1.0 eV on average.", "The remaining notes are on the crystal's structure and ground state.", "In a wide-gap oxide of Ti, V, Nb, Ta, Mo or W, the gap in r²SCAN is typically 0 to 15% below the measured edge of absorption, by our tests."], "structure": {"cell": {"a": 8.38, "b": 8.38, "c": 8.344}, "sites": [["Ba", "1a", 0, 0, 0], ["Ba", "1b", 0.5, 0, 0], ["Ba", "1d", 0, 0, 0.5], ["Ba", "1h", 0.5, 0.5, 0.5], ["Sr", "1c", 0, 0.5, 0], ["Sr", "1e", 0.5, 0.5, 0], ["Sr", "1f", 0.5, 0, 0.5], ["Sr", "1g", 0, 0.5, 0.5], ["Y", "4u", 0.2507, 0.2516, 0.2505], ["Nb", "4u", 0.2497, 0.254, 0.7486], ["O", "4u", 0.0141, 0.2406, 0.7199], ["O", "4u", 0.2309, 0.4868, 0.7115], ["O", "4u", 0.2188, 0.2834, 0.9853], ["O", "4u", 0.2608, 0.0158, 0.7763], ["O", "4u", 0.2878, 0.2194, 0.515], ["O", "4u", 0.485, 0.2758, 0.7845]], "relaxed_in": "r²SCAN", "starting_structure": "a calculated one from the Materials Project"}, "values": {"refractive_index_at_long_wavelengths": 2.03, "electronic_permittivity": 4.12, "refractive_index_at_589_nm": 2.08, "refractive_index_at_589_nm_by_polarisation": {"along a": 2.08, "along b": 2.08, "along c": 2.07}, "birefringence_at_long_wavelengths": 0.005, "birefringence_at_589_nm": 0.005, "abbe_number": 31, "onset_of_direct_absorption_at_1_per_μm_eV": 4.87, "onset_above_band_gap_eV": 0.29, "onset_of_direct_absorption_at_10_per_μm_eV": 5.09, "direct_absorption_at_589_nm_per_μm": 0, "efficiency_of_an_ideal_solar_cell_0.5_μm_thick_by_direct_absorption_percent": 0.0}, "ground_state": {"method": "r²SCAN", "program": "dft", "energy_above_hull_meV_per_atom": 14, "magnetic_order": "none"}, "notes_on_the_results": {"notes": ["Every transition is moved up by 0.99 eV, which makes the least direct gap 4.58 eV, as in HSE06. That is also its band gap.", "The transition across r²SCAN's least direct gap, at Γ, is forbidden or nearly so: its Kane energy 2|p|²/m is under 0.01 eV. The first transition at that point whose mean Kane energy is 1 eV or more lies 0.35 eV higher.", "The polarisations' onsets lie close together: their spread, from where one reaches 1 per μm to where all do, is 0.06 eV.", "Up to 12 eV, the mean ε₂, smoothed by 0.1 eV, has peaks of 6.2 at 6.2 eV, 5.3 at 9.2 eV and 4.9 at 10.9 eV."]}, "run_times": {"this_property": ["HSE06 single point with band energies (40 atoms, 3×3×3 k-mesh, bands at 7 k-points): 41 s on 32 vCPUs (AMD EPYC).", "r²SCAN single point with independent-particle optics (40 atoms, 36 k-points, 363 bands, k·p interpolation between the k-points): 95 s on 16 vCPUs (AMD EPYC).", "r²SCAN single point with independent-particle optics (40 atoms, 36 k-points, 1 k-point for the optics, 150 empty bands): 41 s on 16 vCPUs (AMD EPYC).", "Together these used 58 vCPU-minutes."]}}